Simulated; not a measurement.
{"formula": "GdMnO3", "space_group": "Pnma", "property": "lattice thermal conductivity", "of": {"temperature_K": 300}, "method": {"name": "the phonons' Boltzmann equation with three-phonon, four-phonon and isotope scattering but none by spins, and wave-like tunnelling between branches, on forces from r²SCAN+U", "program": "The DFT code, phono3py 4.13 and FourPhonon 1.3, with our own scripts for the force constants", "known_error": "In our test of r²SCAN near 300 K on 44 crystals that are bonded in three dimensions, it lay typically 13% above single crystals' measured values and 50% above polycrystals', and one in ten was off by a factor of 2. None of those was a metal or a magnet, or held hydrogen."}, "notes": ["The conductivity is a mean over directions, for the perfect lattice as it is at 0 K, whether or not that survives to this temperature.", "The force constants were fitted to the forces in 70 randomly displaced supercells, with Born charges found by perturbation theory with PBEsol+U, on the crystal as relaxed in that, with a U of 3.9 eV on Mn.", "The forces are those of the ferrimagnetic state that was calculated, at 0 K. Heat that the spins carry is left out, and so is their scattering of phonons. That scattering would lower the lattice's part, above all where the spins are disordered. In our test at 300 K, MnF₂, MnO and MnTe, and NiO and Fe₂O₃ with a U, came out at 0.7 to 1.4 times their measured conductivities, but Cr₂O₃ at 3.4 times.", "The strongest bonds set the cubic forces' share, which says little of a loosely held atom.", "The carriers' medians are weighted by the heat that each mode carries, and that of the free path needn't be the product of the other two. These medians follow whichever modes still carry the heat, so more scattering can raise them.", "Branches are counted from the lowest at each wavevector.", "The phonons' mesh has 315 wavevectors, and a listed mode's share of the heat is that of all its equivalent wavevectors together. The modes nearest Γ also stand for the longer waves that the mesh misses, so their shares, and those of the lowest frequencies, depend on the mesh.", "Tunnelling between branches is in the conductivity, and is left out of the shares of the heat and of the medians.", "The heat capacity and the diffusivity too are the vibrations' alone.", "Wavevectors q are in the reciprocal axes of the conventional cell.", "The remaining notes are on the crystal's structure and ground state.", "In our tests on oxides, the gap in r²SCAN with a U missed measured ones by 0.5 eV on average, and was about as often too wide as too narrow.", "r²SCAN+U can choose the wrong magnetic order, or give one to a crystal that really has none."], "structure": {"cell": {"a": 5.855, "b": 7.462, "c": 5.339}, "sites": [["Gd", "4c", 0.079, 0.25, 0.4832], ["Mn", "4a", 0, 0, 0], ["O", "4c", 0.4665, 0.25, 0.6061], ["O", "8d", 0.176, 0.5513, 0.7061]], "relaxed_in": "r²SCAN+U (U = 1.7 eV on Mn)", "starting_structure": "a measured one from the Crystallography Open Database"}, "values": {"conductivity_W_per_m_K": 5.8, "conductivity_by_axis_W_per_m_K": {"a": 4.9, "b": 6.8, "c": 5.7}, "isotopically_pure_conductivity_W_per_m_K": 5.8, "conductivity_in_100_nm_grains_W_per_m_K": 4.0, "conductivity_by_axis_within_one_100_nm_grain_W_per_m_K": {"a": 3.4, "b": 5.0, "c": 3.7}, "frequency_below_which_heat_is_carried_in_100_nm_grains_cm-1": {"50%": 80, "90%": 388}, "percent_of_heat_by_the_lowest_three_branches_in_100_nm_grains": 56, "lattice_thermal_diffusivity_mm2_per_s": 2.0, "isochoric_heat_capacity_MJ_per_m3_K": 2.84, "heat_carriers": {"median_free_path_nm": 37, "median_speed_km_per_s": 2.8, "median_lifetime_ps": 12, "percent_of_heat_capacity_that_carries_half_the_heat": 0.71}, "frequency_below_which_heat_is_carried_cm-1": {"50%": 65, "90%": 333}, "percent_of_heat_by_frequency_cm-1": {"0 to 50": 34, "50 to 100": 40, "100 to 150": 8, "150 to 200": 2, "200 to 250": 3, "250 to 300": 2, "300 to 350": 1, "350 to 400": 3, "400 to 450": 2, "over 450": 5}, "percent_of_heat_by_branch": {"1": 21, "2": 25, "3": 25, "4": 3, "5": 2, "6": 1, "7 to 60": 25}, "modes_that_carry_the_most_heat": [{"branch": 3, "at": "q = (0, 0, 1/9)", "equivalent_wavevectors": 2, "frequency_cm-1": 41, "speed_km_per_s": 5.7, "lifetime_ps": 58, "percent_of_heat": 5.9}, {"branch": 3, "at": "q = (1/7, 1/5, 0)", "equivalent_wavevectors": 4, "frequency_cm-1": 73, "speed_km_per_s": 5.3, "lifetime_ps": 15, "percent_of_heat": 2.9}, {"branch": 3, "at": "q = (0, 1/5, 1/9)", "equivalent_wavevectors": 4, "frequency_cm-1": 68, "speed_km_per_s": 5.5, "lifetime_ps": 14, "percent_of_heat": 2.8}, {"branch": 2, "at": "q = (1/7, 0, 0)", "equivalent_wavevectors": 2, "frequency_cm-1": 29, "speed_km_per_s": 3.5, "lifetime_ps": 58, "percent_of_heat": 2.7}, {"branch": 3, "at": "q = (0, 1/5, 0)", "equivalent_wavevectors": 2, "frequency_cm-1": 55, "speed_km_per_s": 5.7, "lifetime_ps": 19, "percent_of_heat": 2.7}, {"branch": 1, "at": "q = (1/7, 0, 1/9)", "equivalent_wavevectors": 4, "frequency_cm-1": 31, "speed_km_per_s": 2.8, "lifetime_ps": 54, "percent_of_heat": 2.7}, {"branch": 2, "at": "q = (1/7, 1/5, 1/9)", "equivalent_wavevectors": 8, "frequency_cm-1": 45, "speed_km_per_s": 2.9, "lifetime_ps": 26, "percent_of_heat": 2.7}, {"branch": 3, "at": "q = (1/7, 0, 1/9)", "equivalent_wavevectors": 4, "frequency_cm-1": 59, "speed_km_per_s": 5.2, "lifetime_ps": 14, "percent_of_heat": 2.3}], "heat_capacity_weighted_anharmonic_linewidth_percent_of_frequency": 1.9, "cubic_forces_at_classical_thermal_displacements_percent_of_harmonic": 15, "four_phonon_percent_of_heat_carrying_phonons_scattering": 6, "tunnelling_percent_of_conductivity": 7}, "ground_state": {"method": "r²SCAN+U", "program": "dft", "energy_above_hull_meV_per_atom": 0, "magnetic_order": "ferrimagnetic"}, "notes_on_the_results": {"notes": ["The conductivity would be 6% higher without four-phonon scattering, and unchanged in the relaxation-time approximation.", "Our own correction for the longest sound waves, which phono3py's mesh samples poorly, gives 15% of the conductivity.", "The grains' walls are taken to scatter every phonon. The conductivity in grains includes 0.42 W/(m K) of tunnelling, which was calculated again with the walls' scattering added to the modes' widths. The values by axis within one grain include tunnelling.", "Tunnelling isn't calculated again for the mean values without four-phonon scattering and with one isotope of each element, but is held at 0.42 W/(m K).", "By the fitted force constants, the lowest optical mode at Γ is 82 cm⁻¹, moving the atoms mostly along b, with 86% of its kinetic energy on Gd and 11% on Mn; and the lowest mode of the waves that double the cell, at q = (1/2, 0, 1/2), is 71 cm⁻¹, with 82% of its kinetic energy on Gd and 11% on Mn. A mode can be low because its atoms are heavy, so these shares needn't show which atom is held most loosely.", "A separate calculation of its harmonic spectrum, by frozen waves, found no imaginary mode at its own wavevectors."]}, "run_times": {"this_property": ["Drawing of randomly displaced supercells: 3 s on 4 vCPUs (AMD EPYC).", "r²SCAN+U single point, 74 runs (spin-polarised): from 44 s (60 atoms, 3×3×3 k-mesh) to 16 min (100 atoms, 48 k-points) on 16 vCPUs, summing to 3.8 h.", "PBEsol+U single point, 5 runs (20 atoms, spin-polarised): from 13 s (24 k-points, light settings) to 42 s (160 k-points) on 4 vCPUs (Intel Xeon), summing to 1.9 min.", "PBEsol+U single point (20 atoms, 192 k-points, spin-polarised): 23 s on 16 vCPUs (AMD EPYC).", "PBEsol+U search for the lowest filling of the orbitals, 2 runs (20 atoms, 18 k-points, spin-polarised, light settings): 17 to 24 s each on 4 vCPUs (Intel Xeon).", "PBEsol+U relaxation (20 atoms, 72 k-points, spin-polarised, 7 steps): 28 s on 16 vCPUs (Intel Xeon).", "PBEsol+U single point with band energies, 2 runs (20 atoms, 160 k-points, spin-polarised): 27 s (bands at 126 k-points) and 27 s (bands at 9 k-points) on 16 vCPUs (Intel Xeon).", "PBEsol+U DFPT permittivity and Born charges with their ground state (20 atoms, 160 k-points, further k-points of its own for the field's response, spin-polarised): 84 s on 16 vCPUs (AMD EPYC).", "phono3py and FourPhonon, phonon Boltzmann transport with three-phonon scattering and randomly sampled four-phonon processes, after a fit of force constants to given forces (20 atoms, 315 three-phonon q-points): 5.8 min on 16 vCPUs (AMD EPYC).", "Together these used 63 vCPU-hours."]}}